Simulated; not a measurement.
{"formula": "NbV4Mo3", "space_group": "Pmmm", "property": "relaxed structure and formation energy", "method": {"name": "r²SCAN", "program": "dft", "known_error": "On alloys and other crystals with few anions or none in our tests, it missed measured formation enthalpies by 0.05 eV per atom and volumes by 1.5% on average. Its competing phases and elements may have used any of our builds. Put on one zero, their energies agreed within 0.13 meV per atom in nine of ten, but about one magnetic run in fifty ended in another state."}, "notes": ["A learned potential took the relaxation's first steps, and DFT finished it. No distortion of lower symmetry was looked for, except any that an order of spins or orbitals brings, so the crystal may be unstable against one.", "The hull is built from a list of measured and predicted phases of these elements, in the same method. Most of those were relaxed by a learned potential and then loosely by DFT, which in a few left the potential's cell as it was.", "In our tests the cohesive energies of 22 transition metals missed by 0.4 eV per atom on average, and a compound carries its elements' errors in proportion.", "The states at the Fermi level are averaged over about 0.1 eV.", "A label such as V1 counts that element's sites, in the structure's order.", "The formation energy is relative to bcc Nb, bcc V and bcc Mo.", "Our list of phases has no other structure of this formula, so none was compared."], "values": {"formation_energy_eV_per_atom": -0.077, "energy_above_hull_meV_per_atom": 42, "cohesive_energy_eV_per_atom": 5.33, "band_gap_eV": 0.0, "states_at_fermi_level_per_eV_per_atom": 1.02, "unenhanced_sommerfeld_coefficient_mJ_per_K2_per_mol_of_atoms": 2.41, "density_g_per_cm3": 8.3, "volume_Å3_per_atom": 14.61, "magnetic_order": "none", "dimensions_of_bonding": 3, "is_polar": false, "nearest_neighbours_Å": {"V–Mo": 2.61, "Nb–V": 2.66}, "neighbours": {"Nb": "8 V (4 at 2.66 and 4 at 2.74 Å), 2 Nb at 3.08 Å and 4 Mo at 3.09 Å", "V1": "4 Nb at 2.66 Å, 4 Mo at 2.68 Å and 6 V (2 at 3.08 and 4 at 3.14 Å)", "V2": "8 Mo (4 at 2.66 and 4 at 2.67 Å) and 6 V (4 at 3.02 and 2 at 3.08 Å)", "V3": "6 Mo (2 at 2.61 and 4 at 2.66 Å), 2 Nb at 2.74 Å and 6 V (2 at 3.02, 2 at 3.08 and 2 at 3.14 Å)", "Mo1": "8 V (4 at 2.61 and 4 at 2.66 Å) and 6 Mo at 3.08 Å", "Mo2": "8 V (4 at 2.66, 2 at 2.67 and 2 at 2.68 Å), 4 Mo at 3.08 Å and 2 Nb at 3.09 Å"}, "lowest_mixture_of_other_formulas": [{"formula": "VMo", "space_group": "Pm-3m", "share_of_atoms": 0.625, "formation_energy_eV_per_atom": -0.13, "structure_is_from": "OQMD"}, {"formula": "Nb2V3Mo", "space_group": "R-3m", "share_of_atoms": 0.375, "formation_energy_eV_per_atom": -0.1, "structure_is_from": "Alexandria"}], "energy_above_that_mixture_meV_per_atom": 42}, "structure": {"cell": {"a": 3.078, "b": 4.339, "c": 8.753}, "sites": [["Nb", "1a", 0, 0, 0], ["V", "1f", 0.5, 0.5, 0], ["V", "1h", 0.5, 0.5, 0.5], ["V", "2s", 0.5, 0, 0.2594], ["Mo", "1c", 0, 0, 0.5], ["Mo", "2r", 0, 0.5, 0.251]], "relaxed_in": "r²SCAN", "before_relaxation": {"source": "a calculated one from the Alexandria database", "space_group": "Pmmm", "cell": {"a": 3.094, "b": 4.379, "c": 8.773}, "sites": [["Nb", "1a", 0, 0, 0], ["V", "1f", 0.5, 0.5, 0], ["V", "1h", 0.5, 0.5, 0.5], ["V", "2s", 0.5, 0, 0.2584], ["Mo", "1c", 0, 0, 0.5], ["Mo", "2r", 0, 0.5, 0.2514]]}}, "notes_on_the_results": {"notes": ["No lower state came from starting with parallel or opposed spins. The first, coarse run had moments, which died in the relaxation."]}, "run_times": {"relaxation_and_ground_state": ["The learned potential PET-OMat, first guess at the structure, which DFT may not use (8 atoms): 10 s on 4 vCPUs (AMD EPYC).", "r²SCAN single point, 11 runs (8 atoms): from 6 s (270 k-points, light settings) to 24 s (270 k-points, spin-polarised, light settings) on 4 vCPUs (AMD EPYC), summing to 2.6 min.", "r²SCAN single point, 2 runs (16 atoms, 144 k-points, spin-polarised, light settings): 15 s each on 16 vCPUs (AMD EPYC).", "r²SCAN relaxation, 3 runs (8 atoms): from 9 s (704 k-points, 4 steps) to 17 s (324 k-points, spin-polarised, 6 steps) on 16 vCPUs (AMD EPYC), summing to 42 s.", "r²SCAN single point with band energies (8 atoms, 378 k-points, bands at 336 k-points): 9 s on 16 vCPUs (AMD EPYC).", "Together these used 33 vCPU-minutes."]}}